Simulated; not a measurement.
{"formula": "Na4CrIr3S8", "space_group": "R-3m", "property": "Bader charges", "method": {"name": "r²SCAN, with Bader's analysis of the density", "program": "our DFT code", "known_error": "In our tests on over 100 crystals, our DFT code's and VASP's mean charges of an element differed by 0.01 e in the median, and by about 0.3 e at most, in perchlorates, where our DFT code's match a calculation with all the electrons."}, "notes": ["Sites are numbered by element in the order of the structure's list, and are given only where an element's atoms differ by 0.05 e or more.", "A Bader charge is not an oxidation state: in a salt it's usually smaller, and in an alloy it also counts how the atoms share the space.", "Our own script averages the atoms' charges, and gives any maximum of the density on a bond between two like atoms of a non-metal or metalloid to those atoms.", "The values leave out spin–orbit coupling.", "The remaining notes are on the crystal's structure and ground state.", "A non-collinear magnetic order, of which none was calculated, may be lower.", "r²SCAN can choose the wrong magnetic order, or give one to a crystal that really has none."], "caution": "The crystal's structure or ground state is in some doubt; see the notes after the results.", "structure": {"cell": {"a": 7.235, "c": 18.867}, "sites": [["Na", "3a", 0, 0, 0], ["Na", "9e", 0.5, 0, 0], ["Cr", "3b", 0, 0, 0.5], ["Ir", "9d", 0.5, 0, 0.5], ["S", "6c", 0, 0, 0.2287], ["S", "18h", 0.1647, 0.8353, 0.1018]], "relaxed_in": "r²SCAN", "starting_structure": "a calculated one from the Alexandria database"}, "values": {"mean_charges_e": {"Na": 0.86, "Cr": 1.4, "Ir": 0.59, "S": -0.83}, "charges_of_unlike_sites_e": {"S1": -0.71, "S2": -0.87}, "mean_basin_volumes_Å3": {"Na": 9.0, "Cr": 10.1, "Ir": 16.2, "S": 23.8}}, "ground_state": {"method": "r²SCAN", "program": "our DFT code", "energy_above_hull_meV_per_atom": 28, "magnetic_order": "antiferromagnetic"}, "notes_on_the_results": {"notes": ["The remaining notes are on the crystal's structure and ground state.", "Without a U, the gap in r²SCAN of a compound with moments on an open d shell can be several times too narrow."]}, "run_times": {"this_property": ["Our DFT code, r²SCAN single point with Bader charges (32 atoms, 100 k-points, spin-polarised): 64 s on 16 vCPUs (Intel Xeon)."]}}